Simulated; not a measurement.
{"formula": "BaLaAuTe3", "space_group": "Cmcm", "property": "refractive index and optical absorption", "method": {"name": "r²SCAN+rVV10 by independent particles, moved to HSE06's gap, without excitons, local fields, phonons or spin–orbit coupling", "program": "dft", "known_error": "In our tests on 54 crystals with direct gaps over 1.2 eV, it missed the refractive index measured below the gap by 3% on average, while Abbe numbers were about a quarter too high, and absorption near the edge was often only half the measured."}, "notes": ["If p, d or f levels of Au and Te form a band edge, spin–orbit coupling mixes them, which can brighten a weak or forbidden transition, though not one that parity forbids, and can shrink the spread between polarisations. r²SCAN+rVV10 misplaces the f levels of La, so the transitions from or to them are unreliable.", "The onsets share the error of HSE06's gap. In our tests on 150 semiconductors to which it gave 1 to 4 eV, HSE06 missed the measured gap by 0.3 eV on average, and was up to about 1 eV too narrow in ionic ones.", "Coordinates of k are in the reciprocal axes of the conventional cell.", "The remaining notes are on the crystal's structure and ground state.", "Without spin–orbit coupling, a narrow gap in r²SCAN+rVV10 of a compound of Sb, Te, Hg or Tl can be too wide as well as too narrow.", "With spin–orbit coupling a gap in r²SCAN+rVV10 is usually too narrow, so it needn't be nearer the real one than the gap without."], "caution": "Some of these results are doubtful; see the notes after them.", "structure": {"cell": {"a": 4.558, "b": 15.025, "c": 11.762}, "sites": [["Ba", "4c", 0, 0.2461, 0.25], ["La", "4a", 0, 0, 0], ["Au", "4c", 0, 0.5333, 0.25], ["Te", "4c", 0, 0.92, 0.25], ["Te", "8f", 0, 0.3553, 0.5614]], "relaxed_in": "r²SCAN+rVV10", "starting_structure": "a calculated one from the Alexandria database"}, "values": {"refractive_index_at_long_wavelengths": 2.93, "electronic_permittivity": 8.59, "refractive_index_at_589_nm": 3.52, "refractive_index_at_589_nm_by_polarisation": {"along a": 3.62, "along b": 3.47, "along c": 3.47}, "birefringence_at_long_wavelengths": 0.049, "birefringence_at_589_nm": 0.15, "abbe_number": null, "onset_of_direct_absorption_at_1_per_μm_eV": 1.96, "onset_above_band_gap_eV": 0.58, "onset_of_direct_absorption_at_10_per_μm_eV": 2.62, "direct_absorption_at_589_nm_per_μm": 2.1, "efficiency_of_an_ideal_solar_cell_0.5_μm_thick_by_direct_absorption_percent": 16.7}, "ground_state": {"method": "r²SCAN+rVV10", "program": "dft", "energy_above_hull_meV_per_atom": 0, "magnetic_order": "none"}, "notes_on_the_results": {"notes": ["Every transition is moved up by 0.31 eV, which makes the least direct gap 1.69 eV, as in HSE06. The band gap in HSE06 is 1.38 eV, and without phonons nothing is absorbed between the two.", "The transition across r²SCAN+rVV10's least direct gap, at a point near k = (0, 0.42, 0), is weak: its Kane energy 2|p|²/m is 0.14 eV, as a mean over polarisations (0.43 along a, 0.00 along b and 0.00 along c). The first transition at that point whose mean Kane energy is 1 eV or more lies 0.87 eV higher.", "Some polarisation reaches 1 per μm at 1.92 eV, and at 2.20 eV all of them do, a spread of 0.28 eV. By axis, it is first reached at 2.05 eV along a, 1.92 eV along b and 2.20 eV along c.", "Up to 9 eV, the mean ε₂, smoothed by 0.1 eV, has a peak of 15 at 3.3 eV.", "Light of 589 nm lies above the direct gap, so the index there is the real part of a complex one, which we haven't tested and which can change fast with the wavelength. The mean index rises by 0.3685 from 656 to 486 nm, for an Abbe number of 6.9, which doesn't count, since the crystal absorbs at or near those wavelengths.", "Sunlight (AM1.5G) offers 33.7 mA/cm² above the band gap of 1.38 eV, of which a film 500 nm thick on a mirror, with no reflection at its front, absorbs 17.1 by direct transitions. With only the radiative loss of a perfect absorber with that gap, a film's efficiency would be 16.7%. With so indirect a gap a real film also absorbs with a phonon's help, as silicon does, and could be far more efficient.", "Spin–orbit coupling, which is left out, narrows the least direct gap by 0.21 eV, and may move the onsets by as much. The absorption at 589 nm could then be much stronger."]}, "run_times": {"this_property": ["HSE06 single point with band energies (12 atoms, 48 k-points, bands at 2 k-points): 25 s on 32 vCPUs (AMD EPYC).", "r²SCAN+rVV10 single point with independent-particle optics (12 atoms, 48 k-points, 24-point k-mesh for the optics, 192 bands, k·p interpolation between the k-points): 2.6 min on 4 vCPUs (AMD EPYC).", "r²SCAN+rVV10 single point with independent-particle optics (12 atoms, 48 k-points, 1 k-point for the optics, 55 empty bands): 41 s on 4 vCPUs (AMD EPYC).", "Together these used 26 vCPU-minutes."]}}